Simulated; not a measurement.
{"formula": "C11H12FIN4O3", "space_group": "P1", "property": "relaxed structure and formation energy", "method": {"name": "r²SCAN+rVV10", "program": "dft", "known_error": "On molecular and organic crystals with hydrogen in our tests, none with a Hubbard U, it put 14 formation energies 0.1 eV per atom below their measured enthalpies, and made volumes 5% too small, on average. Its competing phases and elements may have used any of our builds. Put on one zero, their energies agreed within 0.13 meV per atom in nine of ten, but about one magnetic run in fifty ended in another state."}, "notes": ["The values with spin–orbit coupling rest on a further run, with no atom moved. All the others leave it out.", "The hull is built from a list of measured and predicted phases of these elements, in the same method. Most of those were relaxed by a learned potential and then loosely by DFT, which in a few left the potential's cell as it was.", "The formation energy leaves out zero-point energy, which matters with so much hydrogen, and in our tests those of compounds rich in N–H bonds lay 0.06 to 0.19 eV per atom below their measured enthalpies.", "The cohesive energy is relative to free atoms, and not to free molecules.", "An organic compound can lie far above the hull and still keep, since its bonds change only over high barriers.", "The groups are judged by their atoms' distances, and leave out bonds to metals.", "A label such as C1 counts that element's sites, in the structure's order.", "The formation energy is relative to graphite, H₂ molecules, O₂ molecules, N₂ molecules, solid I₂ and F₂ molecules.", "Our list of phases has no other structure of this formula, so none was compared.", "In a crystal of molecules, the gap in r²SCAN+rVV10 was typically 35 to 45% narrower than by G₀W₀ in our tests."], "caution": "Some of these results are doubtful; see the notes after them.", "structure": {"cell": {"a": 5.455, "b": 6.798, "c": 9.003, "alpha": 84.39, "beta": 78.59, "gamma": 71.98}, "sites": [["C", "1a", 0, 0, 0], ["C", "1a", -0.0152, 0.4977, 0.3214], ["C", "1a", 0.1959, 0.1859, 0.4355], ["C", "1a", 0.1766, -0.0324, 0.4388], ["C", "1a", 0.6188, 0.5686, 0.0165], ["C", "1a", 0.6928, 0.469, 0.147], ["C", "1a", 0.716, 0.744, 0.9891], ["C", "1a", 0.7482, 0.8888, 0.8693], ["C", "1a", 0.8465, 0.7431, 0.1088], ["C", "1a", 0.8254, 0.4928, 0.4798], ["C", "1a", 1.0072, 0.322, 0.5636], ["H", "1a", 0.1124, 0.1062, 0.0026], ["H", "1a", 0.2876, 0.4354, 0.5844], ["H", "1a", 0.1118, 0.5962, 0.3183], ["H", "1a", 0.2218, 0.8905, 0.5474], ["H", "1a", 0.3227, 0.8818, 0.3468], ["H", "1a", 0.3983, 0.1763, 0.4426], ["H", "1a", 0.5181, 0.8222, 0.7419], ["H", "1a", 0.6633, 0.3289, 0.2032], ["H", "1a", 0.6966, 0.9851, 0.6516], ["H", "1a", 0.8975, 0.2363, 0.6446], ["H", "1a", 0.9293, -0.0467, 0.3165], ["H", "1a", 0.7596, 0.6406, 0.5343], ["O", "1a", 0.1368, 0.4085, 0.6494], ["O", "1a", 0.1337, 0.2883, 0.2942], ["O", "1a", 0.9228, 0.966, 0.4259], ["N", "1a", -0.0248, 0.877, 0.1238], ["N", "1a", 0.6314, 0.9125, 0.7478], ["N", "1a", 0.8313, 0.576, 0.2044], ["N", "1a", 0.9027, 0.0079, 0.8744], ["I", "1a", 0.4084, 0.4717, 0.886], ["F", "1a", 0.6023, 0.4358, 0.4684]], "relaxed_in": "r²SCAN+rVV10", "before_relaxation": {"source": "a measured one from the Crystallography Open Database", "space_group": "P1", "cell": {"a": 5.26, "b": 7.157, "c": 9.013, "alpha": 84.53, "beta": 83.4, "gamma": 78.68}, "sites": [["C", "1a", 0, 0, 0], ["C", "1a", 0.015, 0.5073, 0.309], ["C", "1a", 0.1765, 0.2259, 0.437], ["C", "1a", 0.202, 0.0116, 0.4382], ["C", "1a", 0.61, 0.5626, 0.0021], ["C", "1a", 0.6913, 0.4695, 0.1331], ["C", "1a", 0.7245, 0.731, 0.9773], ["C", "1a", 0.747, 0.8738, 0.8577], ["C", "1a", 0.863, 0.7353, 0.0966], ["C", "1a", 0.8821, 0.5182, 0.4693], ["C", "1a", 0.954, 0.3174, 0.5454], ["H", "1a", 0.0875, 0.0991, 0.0087], ["H", "1a", 0.1373, 0.3773, 0.6896], ["H", "1a", 0.1588, 0.5778, 0.2972], ["H", "1a", 0.2574, 0.9529, 0.5335], ["H", "1a", 0.3344, 0.9639, 0.36], ["H", "1a", 0.3407, 0.2565, 0.4597], ["H", "1a", 0.5486, 0.7975, 0.7166], ["H", "1a", 0.6493, 0.3544, 0.1756], ["H", "1a", 0.6656, 0.9671, 0.6593], ["H", "1a", 0.8076, 0.2511, 0.5475], ["H", "1a", 0.8624, 0.0529, 0.3882], ["H", "1a", 0.9499, 0.6095, 0.5211], ["O", "1a", 0.0191, 0.3175, 0.6902], ["O", "1a", 0.116, 0.3102, 0.292], ["O", "1a", 0.9657, 0.9582, 0.416], ["N", "1a", 0.0008, 0.869, 0.1166], ["N", "1a", 0.641, 0.8802, 0.7294], ["N", "1a", 0.847, 0.5743, 0.1927], ["N", "1a", 0.891, 0.0058, 0.8739], ["I", "1a", 0.373, 0.4643, 0.8694], ["F", "1a", 0.609, 0.5737, 0.4693]]}}, "values": {"formation_energy_eV_per_atom": -0.26, "energy_above_hull_meV_per_atom": 299, "cohesive_energy_eV_per_atom": 4.73, "band_gap_eV": 3.11, "gap_is_direct": false, "least_direct_gap_eV": 3.27, "density_g_per_cm3": 2.1, "volume_Å3_per_atom": 9.72, "magnetic_order": "none", "formation_energy_with_spin_orbit_eV_per_atom": -0.259, "band_gap_with_spin_orbit_eV": 3.1, "least_direct_gap_with_spin_orbit_eV": 3.26, "covalent_groups_of_non_metals_per_formula_unit": {"C11H12FIN4O3": 1}, "dimensions_of_bonding": 0, "is_polar": true, "nearest_neighbours_Å": {"H–O": 0.97, "H–N": 1.01, "C–H": 1.08, "C–N": 1.33, "C–C": 1.37, "C–F": 1.41, "C–O": 1.42, "C–I": 2.07}, "neighbours": {"C1": "1 H at 1.09 Å and 2 N at 1.33 and 1.34 Å (N–C–N 128°)", "C2": "1 H at 1.10 Å, 1 O at 1.42 Å, 1 N at 1.43 Å and 1 C at 1.52 Å", "C3 and C11": "1 H at 1.09 to 1.10 Å, 1 O at 1.42 to 1.44 Å and 2 C at 1.52 to 1.55 Å", "C4": "2 H at 1.10 Å (108° apart), 1 O at 1.42 Å and 1 C at 1.52 Å (O–C–C 112°)", "C5": "2 C at 1.37 and 1.43 Å (108° apart) and 1 I at 2.07 Å", "C6": "1 H at 1.08 Å, 1 C at 1.37 Å and 1 N at 1.39 Å (C–C–N 109°)", "C7": "3 C (1 at 1.40, 1 at 1.41 and 1 at 1.43 Å)", "C8 and C9": "2 N at 1.34 to 1.37 Å and 1 C at 1.40 to 1.41 Å", "C10": "1 H at 1.09 Å, 1 F at 1.41 Å and 2 C at 1.52 Å", "H1, H3, H4, H5, H6, H8, H10 and H12": "1 C at 1.08 to 1.10 Å", "H2": "1 O at 0.97 Å, facing 1 F at 1.82 Å (O–H···F 169°)", "H7": "1 N at 1.01 Å, facing 1 I at 2.77 Å (N–H···I 139°)", "H9": "1 N at 1.01 Å, facing 1 O at 2.15 Å (N–H···O 149°)", "H11": "1 O at 0.99 Å, facing 1 N at 1.81 Å (O–H···N 169°)", "O1 and O3": "1 H at 0.97 to 0.99 Å and 1 C at 1.42 Å", "O2": "2 C at 1.42 and 1.44 Å (109° apart)", "N1 and N4": "2 C at 1.33 to 1.35 Å (113 to 119° apart)", "N2": "2 H at 1.01 Å (119° apart) and 1 C at 1.34 Å", "N3": "3 C (1 at 1.37, 1 at 1.39 and 1 at 1.43 Å)", "I": "1 C at 2.07 Å", "F": "1 C at 1.41 Å"}, "lowest_mixture_of_other_formulas": [{"formula": "C", "share_of_atoms": 0.281}, {"formula": "NH4I", "space_group": "P4/nmm", "share_of_atoms": 0.188, "formation_energy_eV_per_atom": -0.499, "structure_is_from": "the Materials Project"}, {"formula": "C3H3O3N3", "space_group": "C2/c", "share_of_atoms": 0.188, "formation_energy_eV_per_atom": -0.711, "structure_is_from": "the Materials Project"}, {"formula": "NH4F", "space_group": "P-43m", "share_of_atoms": 0.188, "formation_energy_eV_per_atom": -0.962, "structure_is_from": "our own calculations"}, {"formula": "NH4HCO3", "space_group": "Pccn", "share_of_atoms": 0.156, "formation_energy_eV_per_atom": -0.965, "structure_is_from": "the Materials Project"}], "energy_above_that_mixture_meV_per_atom": 299}, "measured": ["The calculation began from the structure of COD 2239065 (Li et al., Acta Crystallographica E, 2014, doi:10.1107/S1600536813034995).", "Measured: volume 10.30 Å³/atom (293 K, diffraction)."], "notes_on_the_results": {"notes": ["DFT reaches this structure both by itself and after a learned potential has taken the relaxation's first steps. No distortion of lower symmetry was looked for, except any that an order of spins or orbitals brings, so the crystal may be unstable against one.", "The crystal's relaxation moved far from the starting structure.", "Its volume ends 6% smaller than in the measured structure from which it began. The calculation leaves out thermal and zero-point expansion.", "The strongest bonds, judged by their lengths, form separate C₁₁H₁₂O₃N₄IF groups, and the shortest contact between those is H–N at 1.81 Å. Between atoms other than H it is O–F at 2.78 Å.", "The NH₄F in the mixture lies 11 meV per atom below a measured form, which is in space group P6_3mc (COD 2107259).", "No moments survive from a start with parallel spins.", "The band gap is indirect, from Γ to the zone-boundary point k = (0.5, 0, 0.5). The least direct gap lies at Γ. Here k is in the reciprocal axes of the conventional cell."]}, "run_times": {"relaxation_and_ground_state": ["The learned potential PET-MAD, first guess at the structure, which DFT may not use (32 atoms): 40 s on 4 vCPUs (AMD EPYC).", "r²SCAN+rVV10 single point, 2 runs (32 atoms, spin-polarised): 16 s (32 k-points) and 21 s (36 k-points) on 16 vCPUs (Intel Xeon).", "r²SCAN+rVV10 single point (32 atoms, 18 k-points): 24 s on 4 vCPUs (Intel Xeon).", "r²SCAN+rVV10 relaxation, 5 runs (32 atoms): from 6 s (32 k-points, 2 steps) to 39 s (32 k-points, 15 steps) on 16 vCPUs, summing to 2.1 min.", "r²SCAN+rVV10 single point with band energies, 2 runs (32 atoms, 32 k-points): 10 s (bands at 14 k-points) and 41 s (bands at 129 k-points) on 16 vCPUs (Intel Xeon).", "r²SCAN+rVV10+SOC single point with band energies (32 atoms, 18 k-points, bands at 12 k-points): 21 s on 16 vCPUs (Intel Xeon).", "Together these used 68 vCPU-minutes."]}}